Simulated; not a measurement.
{"formula": "Y2RuSn2", "space_group": "C2/m", "property": "optical response and colour of a metal", "method": {"name": "r²SCAN", "program": "dft", "known_error": "In our tests on 21 metals, its reflectance near 633 nm missed the measured one by 4 percentage points in the median, but by 19 to 28 in copper, TiN and AuAl₂, and in an earlier test by 38 in VN."}, "notes": ["The spectrum is that of independent particles, without local fields or spin–orbit coupling. The free electrons' damping isn't calculated, but taken as 0.1 eV. The transitions between bands are smeared by 0.1 eV, and their lifetimes, which would smooth peaks and dips, are left out.", "A reflectance is a flat surface's at normal incidence, and the colour is that of its mirror reflection in daylight. They and ε are means over polarisations. The film is free-standing and has that mean ε, and the sunlight is AM1.5G. The sphere is far smaller than the wavelength, and a value for a range is a mean over photon energy.", "The lowest plasmon is taken as the first energy at which ε₁ rises through zero with an ε₂ under 2, or under 5 if that zero is sharp. The strongest peak of energy loss can lie far higher. Over 8 eV ε₁ often grazes zero, so the plasmon can be many eV wide, and another zero could have counted. Its energy hasn't been tested against measurement."], "caution": "The crystal's structure or ground state is in some doubt; see the notes after the results.", "values": {"unscreened_plasma_energy_of_free_electrons_eV": 2.74, "least_unscreened_plasma_energy_over_polarisations_eV": 1.71, "polarisation_of_plasmon_and_onset": "in the direction in which the crystal conducts best", "lowest_plasmon_eV": 14.51, "interband_onset_eV": null, "reflectance_percent": {"450 nm": 41, "550 nm": 46, "633 nm": 51, "650 nm": 50}, "permittivity_at_633_nm": {"ε1": 1.9, "ε2": 17}, "interband_ε2": {"0.5 eV": 34, "0.75 eV": 26, "1 eV": 29, "1.25 eV": 25, "1.5 eV": 22, "2 eV": 17, "3 eV": 12, "5 eV": 8.7}, "colour_CIELAB": {"L*": 74, "a*": 2, "b*": 5, "C*": 6}, "sunlight_absorbed_by_an_opaque_piece_percent": 49, "daylight_through_a_10_nm_film_percent": 31, "width_of_hyperbolic_range_eV": 0.0, "absorption_of_a_small_sphere_in_water_um2_per_um3": {"400 to 700 nm": 17, "700 to 1350 nm": 5.8}, "mean_interband_ε2_from_800_to_2500_nm": 26}, "structure": {"cell": {"a": 11.004, "b": 4.435, "c": 10.976, "beta": 115.44}, "sites": [["Y", "4i", -0.0008, 0, 0.3308], ["Y", "4i", 0.1861, 0, 0.1267], ["Ru", "4i", 0.2806, 0, 0.6695], ["Sn", "4i", 0.3426, 0, 0.4477], ["Sn", "4i", 0.4716, 0, 0.1174]], "relaxed_in": "r²SCAN", "starting_structure": "a guess, made by putting other elements into another crystal's structure, and relaxing or resizing it with learned potentials"}, "ground_state": {"method": "r²SCAN", "program": "dft", "energy_above_hull_meV_per_atom": 15, "magnetic_order": "none"}, "notes_on_the_results": {"notes": ["The free electrons' plasma energy is 2.74 eV (3.9 along b, 2.1 at 4° from a and 1.7 nearly perpendicular to the ab plane). The plasmon is given for light polarised in the direction in which the crystal conducts best. That polarisation's ε₁ first rises through zero at 2.41 eV, but with an ε₂ of 10 that is too damped to count as a plasmon. The lowest zero that is sharp, or has little loss, is the plasmon at 14.51 eV.", "For light polarised in the direction in which the crystal conducts best, the ε₂ of the transitions between bands is already over 1 at 0.3 eV, the lowest energy that is looked at, so no onset is given. A clear window, in which it stays under 1 just above the plasmon, is looked for only where the plasmon lies under 5 eV.", "At 633 nm, by axis, ε is −1.9 + 15i along b, −1.6 + 20i at 3° from c and 9.2 + 17i nearly perpendicular to the bc plane. Depending on the polarisation, the reflectance runs from 45 to 55%, a contrast of 10 points.", "The absorption of a small sphere of it in water has no strong, clear peak between 0.5 and 5 eV, but rises to 51 μm² per μm³ by 5 eV. The sphere's plasmon needs ε₁ near −3.5 and a small ε₂.", "From 0.3 eV, the lowest energy that is looked at, to 2.40 eV, ε₁ is negative for one polarisation and positive for another, and that is the widest of several such stretches. But to count as hyperbolic it has to be larger in size than ε₂ in both, and no such range is 0.05 eV wide. Within that stretch it comes nearest at 0.59 eV, where ε is −24 + 36i along b and 21 + 31i at 3° from c.", "The remaining notes are on the crystal's structure and ground state.", "The crystal's relaxation moved far from the starting structure.", "Learned potentials relaxed some other structures of this formula and put them higher, and DFT didn't calculate them, so one may still be lower."]}, "run_times": {"this_property": ["r²SCAN single point with independent-particle optics (10 atoms, 288 k-points, 144-point k-mesh for the optics, 165 bands, k·p interpolation between the k-points): 50 s on 16 vCPUs (AMD EPYC)."]}}